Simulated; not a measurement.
{"formula": "CaRuF6", "space_group": "P312", "property": "refractive index and optical absorption", "method": {"name": "r²SCAN by independent particles, moved to HSE06's gap, without excitons, local fields, phonons or spin–orbit coupling", "program": "dft", "known_error": "We have no test on magnets, and in our tests on 54 other crystals with direct gaps over 1.2 eV, it missed the refractive index measured below the gap by 3% on average."}, "notes": ["The onsets share the error of HSE06's gap. In our one test on a magnet of a 4d or 5d metal HSE06's gap was about 2 eV wider than the measured one, and in 44 magnetic insulators of 3d metals it missed by 0.7 eV on average.", "The remaining notes are on the crystal's structure and ground state.", "r²SCAN can choose the wrong magnetic order, or give one to a crystal that really has none."], "caution": "Some of these results are doubtful; see the notes after them.", "structure": {"cell": {"a": 5.152, "c": 5.043}, "sites": [["Ca", "1a", 0, 0, 0], ["Ru", "1d", "1/3", "2/3", 0.5], ["F", "6l", 0.0351, 0.366, 0.2721]], "relaxed_in": "r²SCAN", "starting_structure": "a calculated one from the Alexandria database"}, "values": {"refractive_index_at_long_wavelengths": 1.58, "electronic_permittivity": 2.49, "refractive_index_at_589_nm": 1.6, "refractive_index_at_589_nm_by_polarisation": {"across c": 1.59, "along c": 1.62}, "birefringence_at_long_wavelengths": 0.031, "birefringence_at_589_nm": 0.035, "abbe_number": null, "onset_of_direct_absorption_at_1_per_μm_eV": 2.59, "onset_above_band_gap_eV": 0.03, "onset_of_direct_absorption_at_10_per_μm_eV": 6.3, "direct_absorption_at_589_nm_per_μm": 0, "efficiency_of_an_ideal_solar_cell_0.5_μm_thick_by_direct_absorption_percent": 2.7}, "ground_state": {"method": "r²SCAN", "program": "dft", "energy_above_hull_meV_per_atom": 0, "magnetic_order": "antiferromagnetic", "kind_of_order_is_decided_in_this_method": false}, "notes_on_the_results": {"notes": ["Every transition is moved up by 1.83 eV, which makes the least direct gap 2.56 eV, as in HSE06. That is also its band gap.", "The transition across r²SCAN's least direct gap is forbidden or nearly so: its Kane energy 2|p|²/m is under 0.01 eV. No transition at that point up to 3.0 eV higher has a mean Kane energy of 1 eV.", "Some polarisation reaches 1 per μm at 2.58 eV, and each has done so by 4.12 eV. But they don't all reach it at once until 6.13 eV.", "Up to 10 eV, the mean ε₂, smoothed by 0.1 eV, has peaks of 0.12 at 4.2 eV, 2.8 at 6.5 eV, 2.4 at 8.9 eV and 4.9 at 9.8 eV.", "The mean index rises by 0.0491 from 656 to 486 nm, for an Abbe number of 12.2, which doesn't count, since the crystal absorbs at or near those wavelengths.", "Sunlight (AM1.5G) offers 5.5 mA/cm² above the band gap of 2.56 eV, of which a film 500 nm thick on a mirror, with no reflection at its front, absorbs 1.3. With only the radiative loss of a perfect absorber with that gap, a film's efficiency would be 2.7%. That is as uncertain as the absorption near the edge.", "The shift exceeds the gap that it corrects, so the strength of the absorption near the edge is uncertain. Where that absorption is strong, the index is uncertain too, even at long wavelengths. In a magnet one shift for all transitions is crude, and those within an ion's own shell, which colour many such crystals, are missing. Its magnetic order, with its orbitals, has less symmetry than the given structure, and so adds to any difference between polarisations. Domains, or warmth, would average that part out.", "The order of its spins splits polarisations that the given structure makes alike, so the spread of the onsets is unsure, and the birefringence may owe something to that order.", "The remaining notes are on the crystal's structure and ground state.", "The magnetic order is undecided, since the lowest states are too close to rank with confidence.", "In its magnetic order, a distortion strains the crystal by up to 0.9% and shifts atoms by up to 0.03 Å, which is averaged out in the structure that is given.", "Without a U, the gap in r²SCAN of a compound with moments on an open d shell can be several times too narrow.", "The ground state leaves out spin–orbit coupling, which is strong on Ru, and can change or remove the moments, and with them the order and any gap."]}, "run_times": {"this_property": ["HSE06 single point with band energies (32 atoms, 16 k-points, bands at 3 k-points, spin-polarised): 2.6 min on 16 vCPUs (AMD EPYC).", "r²SCAN single point with independent-particle optics (32 atoms, 128 k-points, 274 bands, k·p interpolation between the k-points, spin-polarised): 4.7 min on 16 vCPUs (AMD EPYC).", "r²SCAN single point with independent-particle optics (32 atoms, 128 k-points, 1 k-point for the optics, 82 empty bands, spin-polarised): 3.9 min on 16 vCPUs (AMD EPYC).", "Together these used 3.0 vCPU-hours."]}}